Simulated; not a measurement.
{"series": "added F, on bare Ir(111)", "what_changes": "the coverage", "about": "These values are gathered from the members' own records, and the series may have further members that aren't given here. A pair of members is compared in the methods that have both. The methods disagree on it if two put it in opposite orders, each by more than any stated margin, and it's otherwise too close to tell if one is within that margin. Signs are counted likewise. A percentage is null where the mean size is within the margin. Agreement between methods doesn't show that they're right.", "quantities": [{"quantity": "the mean energy of 1/2 F₂(g) → F(surface), in eV", "methods_and_checks": ["r²SCAN+rVV10, on the lowest structures that a search on learned potentials and DFT's relaxations found. A mean or a change counts from the starting surface. RPBE and rev-vdW-DF2 are single points on the r²SCAN+rVV10 structures and lattice, and of those only rev-vdW-DF2 has dispersion. The cell keeps the untreated lattice, so a modified layer can be strained. Energies have no zero-point, thermal or spin–orbit terms, and none is a barrier. Against measurements, r²SCAN+rVV10 overbound atoms on metals by a mean 12% of their bonds (28% for halogens), where RPBE erred by 5%, and its shifts of levels were off by 38%. Both missed our marks."], "members": [{"member": "1.3 per nm², or 1/12 for each (1×1) cell of the unreconstructed face", "note": "The added atoms lie on the surface, and break none of its back bonds.", "r²SCAN+rVV10": -2.65, "RPBE": -2.19, "rev-vdW-DF2": -2.45}, {"member": "3.9 per nm², or 1/4 for each (1×1) cell of the unreconstructed face", "note": "The added atoms lie on the surface, and break none of its back bonds.", "r²SCAN+rVV10": -2.65, "RPBE": -2.14, "rev-vdW-DF2": -2.44}, {"member": "5.2 per nm², or 1/3 for each (1×1) cell of the unreconstructed face", "note": "The added atoms lie on the surface, and break none of its back bonds.", "r²SCAN+rVV10": -2.64, "RPBE": -2.12, "rev-vdW-DF2": -2.43}, {"member": "7.9 per nm², or 1/2 for each (1×1) cell of the unreconstructed face", "note": "The added atoms lie on the surface, and break none of its back bonds.", "r²SCAN+rVV10": -2.63, "RPBE": -2.09, "rev-vdW-DF2": -2.41}, {"member": "11.8 per nm², or 3/4 for each (1×1) cell of the unreconstructed face", "note": "The added atoms lie on the surface, and break none of its back bonds.", "r²SCAN+rVV10": -2.62, "RPBE": -2.05, "rev-vdW-DF2": -2.4}, {"member": "15.7 per nm², or 1 for each (1×1) cell of the unreconstructed face", "note": "The added atoms lie on the surface, and break none of its back bonds.", "r²SCAN+rVV10": -2.62, "RPBE": -2.03, "rev-vdW-DF2": -2.4}, {"member": "23.6 per nm², or 3/2 for each (1×1) cell of the unreconstructed face", "note": "Back bonds broken in the cell: 17. Added atoms that lie beneath a neighbour: 4. Atoms other than H, N, O, S and halogens that lie over 1.2 Å from the starting places that they best match: 2 Ir (up to 5.3 Å; 2 lifted by over 1.5 Å, and at most 4.1).", "r²SCAN+rVV10": -2.31, "RPBE": -1.83, "rev-vdW-DF2": -2.09}], "agreement": {"margin": 0.03, "all methods": {"on_each_member's_sign": {"agree": 7, "disagree": 0}, "on_each_pair's_order": {"agree": 6, "disagree": 0, "too_close_to_tell": 15}}, "RPBE against r²SCAN+rVV10": {"on_each_member's_sign": {"agree": 7, "disagree": 0}, "on_each_pair's_order": {"agree": 6, "disagree": 0, "too_close_to_tell": 15}, "mean_difference": 0.524, "mean_absolute_difference_as_percent_of_the_mean_size": 20.3, "mean_absolute_difference_in_changes_between_members_as_percent_of_their_mean_size": 54.5}, "rev-vdW-DF2 against r²SCAN+rVV10": {"on_each_member's_sign": {"agree": 7, "disagree": 0}, "on_each_pair's_order": {"agree": 6, "disagree": 0, "too_close_to_tell": 15}, "mean_difference": 0.214, "mean_absolute_difference_as_percent_of_the_mean_size": 8.3, "mean_absolute_difference_in_changes_between_members_as_percent_of_their_mean_size": 8.2}}}, {"quantity": "the change of the work function, in eV", "methods_and_checks": [{"for": ["1.3 per nm², or 1/12 for each (1×1) cell of the unreconstructed face", "3.9 per nm², or 1/4 for each (1×1) cell of the unreconstructed face", "5.2 per nm², or 1/3 for each (1×1) cell of the unreconstructed face", "7.9 per nm², or 1/2 for each (1×1) cell of the unreconstructed face", "11.8 per nm², or 3/4 for each (1×1) cell of the unreconstructed face", "15.7 per nm², or 1 for each (1×1) cell of the unreconstructed face"], "about": "r²SCAN+rVV10, on the lowest structures that a search on learned potentials and DFT's relaxations found. A mean or a change counts from the starting surface. RPBE and rev-vdW-DF2 are single points on the r²SCAN+rVV10 structures and lattice, and of those only rev-vdW-DF2 has dispersion. The cell keeps the untreated lattice, so a modified layer can be strained. Energies have no zero-point, thermal or spin–orbit terms, and none is a barrier. Against measurements, r²SCAN+rVV10 overbound atoms on metals by a mean 12% of their bonds (28% for halogens), where RPBE erred by 5%, and its shifts of levels were off by 38%. Both missed our marks."}, {"for": ["23.6 per nm², or 3/2 for each (1×1) cell of the unreconstructed face"], "about": "r²SCAN+rVV10, on the lowest structures that a search on learned potentials and DFT's relaxations found. A mean or a change counts from the starting surface. RPBE and rev-vdW-DF2 are single points on the r²SCAN+rVV10 structures and lattice, and of those only rev-vdW-DF2 has dispersion. The cell keeps the untreated lattice, so a modified layer can be strained. Energies have no zero-point, thermal or spin–orbit terms, and none is a barrier. Against measurements, r²SCAN+rVV10 overbound atoms on metals by a mean 12% of their bonds (28% for halogens), where RPBE erred by 5%, and its shifts of levels were off by 38%. Both missed our marks. A rebuilt layer's shift of levels depends on the structure that its search ended in, which all the methods share. In 76 such layers a second search moved it by a mean 22% (0.24 eV) in r²SCAN+rVV10, and by up to 2 eV, with a change of sign. It moved 78 plain overlayers' shifts by a mean 4%, and seven of those by 0.05 to 0.5 eV."}], "members": [{"member": "1.3 per nm², or 1/12 for each (1×1) cell of the unreconstructed face", "r²SCAN+rVV10": 0.45, "RPBE": 0.43, "rev-vdW-DF2": 0.42}, {"member": "3.9 per nm², or 1/4 for each (1×1) cell of the unreconstructed face", "r²SCAN+rVV10": 1.17, "RPBE": 1.09, "rev-vdW-DF2": 1.09}, {"member": "5.2 per nm², or 1/3 for each (1×1) cell of the unreconstructed face", "r²SCAN+rVV10": 1.49, "RPBE": 1.39, "rev-vdW-DF2": 1.38}, {"member": "7.9 per nm², or 1/2 for each (1×1) cell of the unreconstructed face", "r²SCAN+rVV10": 2.05, "RPBE": 1.9, "rev-vdW-DF2": 1.88}, {"member": "11.8 per nm², or 3/4 for each (1×1) cell of the unreconstructed face", "r²SCAN+rVV10": 2.72, "RPBE": 2.49, "rev-vdW-DF2": 2.46}, {"member": "15.7 per nm², or 1 for each (1×1) cell of the unreconstructed face", "r²SCAN+rVV10": 3.25, "RPBE": 2.93, "rev-vdW-DF2": 2.91}, {"member": "23.6 per nm², or 3/2 for each (1×1) cell of the unreconstructed face", "r²SCAN+rVV10": 2.62, "RPBE": 2.39, "rev-vdW-DF2": 2.32}], "agreement": {"margin": 0.03, "all methods": {"on_each_member's_sign": {"agree": 7, "disagree": 0}, "on_each_pair's_order": {"agree": 21, "disagree": 0}}, "RPBE against r²SCAN+rVV10": {"on_each_member's_sign": {"agree": 7, "disagree": 0}, "on_each_pair's_order": {"agree": 21, "disagree": 0}, "mean_difference": -0.161, "mean_absolute_difference_as_percent_of_the_mean_size": 8.2, "mean_absolute_difference_in_changes_between_members_as_percent_of_their_mean_size": 10.5}, "rev-vdW-DF2 against r²SCAN+rVV10": {"on_each_member's_sign": {"agree": 7, "disagree": 0}, "on_each_pair's_order": {"agree": 21, "disagree": 0}, "mean_difference": -0.184, "mean_absolute_difference_as_percent_of_the_mean_size": 9.4, "mean_absolute_difference_in_changes_between_members_as_percent_of_their_mean_size": 12.0}}}, {"quantity": "the energy to take off IrF(g), in eV", "methods_and_checks": ["r²SCAN+rVV10. Each value is one local removal from the lowest structure that a search found, with ligands from within 5 Å. What stays behind was only relaxed, so a value is an upper bound, and can jump by several eV between members with the atom that was within reach and how well its hole heals. All the methods share those structures, so their agreement doesn't make such a jump a trend in etching. None has been checked against a measurement. RPBE and rev-vdW-DF2 are single points on the r²SCAN+rVV10 structures and lattice, and of those only rev-vdW-DF2 has dispersion. The cell keeps the untreated lattice, so a modified layer can be strained. Energies have no zero-point, thermal or spin–orbit terms, and none is a barrier."], "members": [{"member": "1.3 per nm², or 1/12 for each (1×1) cell of the unreconstructed face", "note": "Bonds cut: 9 Ir–Ir. It had 1 of its 1 ligand already.", "r²SCAN+rVV10": 8.72, "RPBE": 7.21, "rev-vdW-DF2": 8.56}, {"member": "3.9 per nm², or 1/4 for each (1×1) cell of the unreconstructed face", "note": "Bonds cut: 9 Ir–Ir. It had 1 of its 1 ligand already.", "r²SCAN+rVV10": 8.33, "RPBE": 6.71, "rev-vdW-DF2": 8.16}, {"member": "5.2 per nm², or 1/3 for each (1×1) cell of the unreconstructed face", "note": "Bonds cut: 9 Ir–Ir. It had 1 of its 1 ligand already.", "r²SCAN+rVV10": 8.17, "RPBE": 6.51, "rev-vdW-DF2": 8.0}, {"member": "7.9 per nm², or 1/2 for each (1×1) cell of the unreconstructed face", "note": "Bonds cut: 9 Ir–Ir. It had 1 of its 1 ligand already.", "r²SCAN+rVV10": 7.63, "RPBE": 6.01, "rev-vdW-DF2": 7.51}, {"member": "11.8 per nm², or 3/4 for each (1×1) cell of the unreconstructed face", "note": "Bonds cut: 9 Ir–Ir and 1 Ir–F. It had none of its 1 ligand, and took 1 from other atoms.", "r²SCAN+rVV10": 7.42, "RPBE": 5.63, "rev-vdW-DF2": 7.29}, {"member": "15.7 per nm², or 1 for each (1×1) cell of the unreconstructed face", "note": "Bonds cut: 9 Ir–Ir. It had 1 of its 1 ligand already.", "r²SCAN+rVV10": 7.48, "RPBE": 5.51, "rev-vdW-DF2": 7.27}], "agreement": {"margin": 0.03, "all methods": {"on_each_member's_sign": {"agree": 6, "disagree": 0}, "on_each_pair's_order": {"agree": 14, "disagree": 1}}, "RPBE against r²SCAN+rVV10": {"on_each_member's_sign": {"agree": 6, "disagree": 0}, "on_each_pair's_order": {"agree": 14, "disagree": 1}, "mean_difference": -1.7, "mean_absolute_difference_as_percent_of_the_mean_size": 21.3, "mean_absolute_difference_in_changes_between_members_as_percent_of_their_mean_size": 29.7}, "rev-vdW-DF2 against r²SCAN+rVV10": {"on_each_member's_sign": {"agree": 6, "disagree": 0}, "on_each_pair's_order": {"agree": 14, "disagree": 0, "too_close_to_tell": 1}, "mean_difference": -0.16, "mean_absolute_difference_as_percent_of_the_mean_size": 2.0, "mean_absolute_difference_in_changes_between_members_as_percent_of_their_mean_size": 6.0}}}, {"quantity": "the energy to take off IrF₄(g), in eV", "methods_and_checks": ["r²SCAN+rVV10. Each value is one local removal from the lowest structure that a search found, with ligands from within 5 Å. What stays behind was only relaxed, so a value is an upper bound, and can jump by several eV between members with the atom that was within reach and how well its hole heals. All the methods share those structures, so their agreement doesn't make such a jump a trend in etching. None has been checked against a measurement. RPBE and rev-vdW-DF2 are single points on the r²SCAN+rVV10 structures and lattice, and of those only rev-vdW-DF2 has dispersion. The cell keeps the untreated lattice, so a modified layer can be strained. Energies have no zero-point, thermal or spin–orbit terms, and none is a barrier."], "members": [{"member": "5.2 per nm², or 1/3 for each (1×1) cell of the unreconstructed face", "note": "Bonds cut: 9 Ir–Ir and 3 Ir–F. It had 1 of its 4 ligands, and took 3 from other atoms.", "r²SCAN+rVV10": 5.75, "RPBE": 3.61, "rev-vdW-DF2": 5.3}, {"member": "7.9 per nm², or 1/2 for each (1×1) cell of the unreconstructed face", "note": "Bonds cut: 9 Ir–Ir and 3 Ir–F. It had 1 of its 4 ligands, and took 3 from other atoms. With the rest in its lowest known form it would be 5.24 eV in r²SCAN+rVV10.", "r²SCAN+rVV10": 5.43, "RPBE": 3.03, "rev-vdW-DF2": 4.95}, {"member": "11.8 per nm², or 3/4 for each (1×1) cell of the unreconstructed face", "note": "Bonds cut: 9 Ir–Ir and 3 Ir–F. It had 1 of its 4 ligands, and took 3 from other atoms. With the rest in its lowest known form it would be 4.54 eV in r²SCAN+rVV10.", "r²SCAN+rVV10": 4.79, "RPBE": 2.22, "rev-vdW-DF2": 4.36}, {"member": "15.7 per nm², or 1 for each (1×1) cell of the unreconstructed face", "note": "Bonds cut: 9 Ir–Ir and 3 Ir–F. It had 1 of its 4 ligands, and took 3 from other atoms.", "r²SCAN+rVV10": 4.42, "RPBE": 1.6, "rev-vdW-DF2": 4.01}, {"member": "23.6 per nm², or 3/2 for each (1×1) cell of the unreconstructed face", "note": "Bonds cut: 2 Ir–F. It had 4 of its 4 ligands already.", "r²SCAN+rVV10": 1.28, "RPBE": -0.15, "rev-vdW-DF2": 0.88}], "agreement": {"margin": 0.03, "all methods": {"on_each_member's_sign": {"agree": 4, "disagree": 1}, "on_each_pair's_order": {"agree": 10, "disagree": 0}}, "RPBE against r²SCAN+rVV10": {"on_each_member's_sign": {"agree": 4, "disagree": 1}, "on_each_pair's_order": {"agree": 10, "disagree": 0}, "mean_difference": -2.27, "mean_absolute_difference_as_percent_of_the_mean_size": 52.4, "mean_absolute_difference_in_changes_between_members_as_percent_of_their_mean_size": 32.3}, "rev-vdW-DF2 against r²SCAN+rVV10": {"on_each_member's_sign": {"agree": 5, "disagree": 0}, "on_each_pair's_order": {"agree": 10, "disagree": 0}, "mean_difference": -0.434, "mean_absolute_difference_as_percent_of_the_mean_size": 10.0, "mean_absolute_difference_in_changes_between_members_as_percent_of_their_mean_size": 2.0}}}, {"quantity": "the energy to take off IrF₆(g), in eV", "methods_and_checks": ["r²SCAN+rVV10. Each value is one local removal from the lowest structure that a search found, with ligands from within 5 Å. What stays behind was only relaxed, so a value is an upper bound, and can jump by several eV between members with the atom that was within reach and how well its hole heals. All the methods share those structures, so their agreement doesn't make such a jump a trend in etching. None has been checked against a measurement. RPBE and rev-vdW-DF2 are single points on the r²SCAN+rVV10 structures and lattice, and of those only rev-vdW-DF2 has dispersion. The cell keeps the untreated lattice, so a modified layer can be strained. Energies have no zero-point, thermal or spin–orbit terms, and none is a barrier."], "members": [{"member": "7.9 per nm², or 1/2 for each (1×1) cell of the unreconstructed face", "note": "Bonds cut: 9 Ir–Ir and 5 Ir–F. It had 1 of its 6 ligands, and took 5 from other atoms.", "r²SCAN+rVV10": 6.58, "RPBE": 3.87, "rev-vdW-DF2": 5.85}, {"member": "11.8 per nm², or 3/4 for each (1×1) cell of the unreconstructed face", "note": "Bonds cut: 9 Ir–Ir and 5 Ir–F. It had 1 of its 6 ligands, and took 5 from other atoms. With the rest in its lowest known form it would be 5.90 eV in r²SCAN+rVV10.", "r²SCAN+rVV10": 6.36, "RPBE": 3.21, "rev-vdW-DF2": 5.57}, {"member": "15.7 per nm², or 1 for each (1×1) cell of the unreconstructed face", "note": "Bonds cut: 9 Ir–Ir and 5 Ir–F. It had 1 of its 6 ligands, and took 5 from other atoms.", "r²SCAN+rVV10": 6.04, "RPBE": 2.54, "rev-vdW-DF2": 5.27}, {"member": "23.6 per nm², or 3/2 for each (1×1) cell of the unreconstructed face", "note": "Bonds cut: 2 Ir–F. It had 6 of its 6 ligands already.", "r²SCAN+rVV10": 2.37, "RPBE": 0.39, "rev-vdW-DF2": 1.82}], "agreement": {"margin": 0.03, "all methods": {"on_each_member's_sign": {"agree": 4, "disagree": 0}, "on_each_pair's_order": {"agree": 6, "disagree": 0}}, "RPBE against r²SCAN+rVV10": {"on_each_member's_sign": {"agree": 4, "disagree": 0}, "on_each_pair's_order": {"agree": 6, "disagree": 0}, "mean_difference": -2.83, "mean_absolute_difference_as_percent_of_the_mean_size": 53.1, "mean_absolute_difference_in_changes_between_members_as_percent_of_their_mean_size": 38.6}, "rev-vdW-DF2 against r²SCAN+rVV10": {"on_each_member's_sign": {"agree": 4, "disagree": 0}, "on_each_pair's_order": {"agree": 6, "disagree": 0}, "mean_difference": -0.71, "mean_absolute_difference_as_percent_of_the_mean_size": 13.3, "mean_absolute_difference_in_changes_between_members_as_percent_of_their_mean_size": 5.9}}}]}